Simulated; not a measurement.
{"property": "core-level binding energies and their shifts (XPS)", "surface": "hydroxylated monoclinic ZrO₂(-111), with 4.5 bridging OH per nm²", "species": "What this step leaves on the surface.", "step": "First ligand exchange, on hydroxylated monoclinic ZrO₂(-111), with 4.5 bridging OH per nm²: TaCl₅ binds at O–H and loses Cl as HCl", "equation": "O–H* + TaCl₅ → O–TaCl₄* + HCl", "notation": "A star marks what is bound to the surface.", "molecules": ["TaCl₅, tantalum pentachloride", "HCl, hydrogen chloride"], "structure_from": "r²SCAN+rVV10 in our DFT code relaxed it, after a search with a learned potential. In that functional the step's energy is -2.63 eV, where a negative one is downhill. That doesn't show that the step occurs, and the product may have lower forms.", "series": ["Core levels after a step on several surfaces: TaCl₅ binds at X–H and loses Cl as HCl, changing the surface", "Core levels after a step on hydroxylated monoclinic ZrO₂(-111), with 4.5 bridging OH per nm²: TaL₅ binds at O–H and loses L as HL, changing the ligand L", "Core levels after a step on hydroxylated monoclinic ZrO₂(-111), with 4.5 bridging OH per nm²: TaCl₅ loses one Cl after another, the first as it arrives from the gas, changing the number of ligands already lost"], "slab": "The slab was cut from the bulk crystal, with 3 trilayers, of which the lowest is held. Water was split on it, at places that were sought with the learned potential PET-MAD and ranked in r²SCAN+rVV10. Its back has the same ending, which is held too. Here its cell has 78 O, 36 Zr, 11 H, Ta and 4 Cl in all, on 1.33 nm², which makes 0.75 of the added species per nm². Every OH bridges two Zr, whereas half of those on the like face of HfO₂ are terminal, so the two differ in their sites as well as their cation.", "definition": "A binding energy is the energy that takes one electron out of that atom's core shell, with the other electrons relaxed and the nuclei held, as in the main line of an X-ray photoelectron spectrum (XPS). It counts from the clean face's vacuum level, with the substrate's own lines held where they are on the clean face, as spectra are aligned in practice. A measured spectrum counts from the sample's Fermi level, and so lies several eV lower, so it's the distances between the lines here, the substrate's included, that compare with one. A shift is this line less the other, so that a positive one is a higher binding energy. Its initial-state part is the change in the depth of the shell's Kohn–Sham level without a hole, and its final-state part is the rest, which is negative where the hole is better screened. Satellites, multiplets and vibrations are left out.", "method": "Plane-wave PAW DFT in VASP 6.6.1, in r²SCAN, HSE06 and PBEsol, all on that one structure, with a cutoff of 450 eV, real-space projectors, Gaussian smearing of 0.05 eV, the Γ point, and the Coulomb kernel cut off across the vacuum. The PAW files are O, Zr_sv, H, Ta_pv and Cl_GW. Each energy is the difference of two self-consistent total energies, with and without the hole (ΔSCF). The hole is spherical and has no spin, and the rest of the core is frozen. The runs have no spin. The electron leaves the slab. Our own classical correction turns the thin slab, with a hole in every cell, into a thick solid with one hole. It treats the hole as a charge in a layered dielectric (after Komsa and Pasquarello, Phys. Rev. Lett. 110, 095505, 2013), whose permittivity is the slab's own answer to a field in r²SCAN. With a hole the bands' fillings are held, with few or no empty bands, so VASP's warnings of too few bands and of their order are expected. The energy is minimised until a step gains under 3 meV, or for at most 16 steps (twice, if those still gain over 30), in PBEsol from the ground state's orbitals, and then in each other functional from the last one's. That aims at the state which grows out of the ground state, though where the hole pulls an empty level down, electrons can drift into it. Charges are Bader's, from critic2, and count the hole's own. They're only a rough guide to a shift, since a hole makes its atom's basin swell, and the border between two atoms of one element moves easily. So a species' gain of Bader electrons overstates what the hole draws from the slab, most of all where its atom is bonded to the surface. A bond here is a distance within about 0.4 Å of the sum of two covalent radii.", "scale": "The calculation gives only differences, so each functional is made to match one measured line of each element, which no shift depends on: Ta 4f7/2 at 21.6 eV from the Fermi level in tantalum (as given by the X-Ray Data Booklet), with HSE06 made to match r²SCAN on TaCl5 gas instead; Cl 2p3/2 at 207.39 eV in HCl gas (as given by Beach, 1985); Zr 3d5/2 at 178.8 eV from the Fermi level in zirconium (as given by the X-Ray Data Booklet), with HSE06 made to match r²SCAN on ZrCl4 gas instead; O 1s at 539.9 eV in H2O gas (as given by Ozaki et al., 2016). ", "known_errors": "Our lab check was on OH, water and small molecules on oxides, half of them on TiO₂. r²SCAN missed 14 measured shifts between two lines of one element in one sample by 0.30 eV on average, or 11% of their mean size (HSE06 by 0.31 eV and PBEsol by 0.29 eV), and by 1.1 at most, and had the right sign in 14 of the 14 of 0.2 eV or more. It missed 4 distances between lines of unlike elements by 0.34 eV on average, or 0.16% (HSE06 by 0.26 eV and PBEsol by 0.53 eV), and by 0.5 at most. That met our own marks. It had no case like this one, with such a species on this sort of substrate, so these values' errors may be larger. A transition metal's own line in a compound is less sure: r²SCAN missed 6 measured shifts of Ti, Cr, Fe and Co between gases by 0.45 eV on average, or 18% (HSE06 by 0.30 eV). The scale of Ta and Zr is set in a metallic crystal, and carries over to other materials less well. On such scales r²SCAN's binding energies of gases were off from measurements by -0.1 to +0.1 eV for Sn, -1.2 to -0.3 eV for Ti, -1.1 to -0.3 eV for Cr, +0.3 to +0.4 eV for Fe and +0.2 to +0.9 eV for Co (at most 0.3%), and no other element was tested. A distance between such a line and another element's has that error too, and shifts between like compounds should be surer. On the molecules by which we chose the PAW files, r²SCAN's shifts differed on average from those of all-electron PySCF, whose whole core relaxes, by 0.19 eV for Ta (6%; 3 molecules; 0.07 eV in the final-state part alone), 0.09 eV for Cl (3%; 7 molecules; 0.03 eV in the final-state part alone), 0.05 eV for Zr (2%; 4 molecules; 0.05 eV in the final-state part alone) and 0.03 eV for O (2%; 8 molecules; 0.05 eV in the final-state part alone). In tests on a few insulators and semiconductors, a line moved by 0.03 eV on average and 0.16 at most with the holes twice as far apart, at the same coverage (21 holes, in PBEsol); by 0.03 eV on average and 0.10 at most with a thicker slab (9 holes, in PBEsol); by 0.01 eV on average and 0.08 at most with a finer k-mesh (15 holes, in PBEsol); by 0.03 eV on average and 0.13 at most with a cutoff of 600 eV and exact projectors (9 holes, in r²SCAN). Between our thin slabs of one compound, the distance of the substrate's own lines from each other varies by up to about 0.4 eV (0.7 in SrTiO₃). No shift of a surface species from a free molecule was checked against measurements, and such a one also has the error of the face's vacuum level. The lines are for this coverage, and include the field of the species in the other cells. In three PBEsol tests outside metals, a quarter of the coverage moved a line by 0.14 to 0.37 eV, or 14 to 27% of the species' change to the vacuum level. A line also depends on its structure: bonds 0.02 Å shorter moved one molecule's Hf 4f by 0.22 eV.", "not_calculated": "The lines of 2 further sorts of atom in or beside the species.", "substrate": {"about": "Its own lines are of a hole on one atom near the clean slab's middle, which is only 5 Å under its outermost atoms, moved by their initial-state shifts to the mean of that element's atoms there.", "binding_energy_eV": {"Zr 3d5/2": {"r²SCAN": 186.1, "HSE06": 186.12, "PBEsol": 185.78}, "O 1s": {"r²SCAN": 534.66, "HSE06": 534.63, "PBEsol": 534.83}}, "standard_deviation_of_those_atoms'_levels_in_r²SCAN_eV": {"Zr": 0.05, "O": 0.22}, "electronic_permittivity_in_the_slab's_middle_in_r²SCAN": 4.9, "change_of_the_vacuum_level_from_the_clean_face's_in_r²SCAN_eV": 1.08}, "lines": [{"line": "Ta 4f7/2", "atom": "Ta1", "which_is": "Ta in Cl4Ta, bonded to 4 Cl, and to 2 O of the surface", "atoms_like_it_with_itself": 1, "bond_lengths_ang": {"Cl": [2.33, 2.37, 2.47, 2.63], "surface O": [1.8, 2.0]}, "height_over_the_clean_face's_outermost_heavy_atom_ang": 1.1, "binding_energy_eV": {"r²SCAN": 31.0, "HSE06": 31.04, "PBEsol": 30.42}, "shifts": [{"from": "free TaCl5's Ta bonded to 5 Cl", "eV": {"r²SCAN": -2.84, "HSE06": -2.81, "PBEsol": -2.83}, "initial-state_part_in_r²SCAN_eV": -1.73, "final-state_part_in_r²SCAN_eV": -1.11}], "in_r²SCAN": {"bader_charge_without_and_with_the_hole_e": [2.64, 2.42], "species'_gain_of_bader_electrons_with_the_hole": 0.57, "correction_for_the_hole's_images_already_included_eV": 2.6}}, {"line": "Cl 2p3/2", "atom": "Cl2", "which_is": "Cl in Cl4Ta, bonded to Ta, and to Zr of the surface", "atoms_like_it_with_itself": 1, "bond_lengths_ang": {"Ta": [2.63], "surface Zr": [2.75]}, "hydrogen_bonds": ["accepted from O, 2.54 Å from the H"], "height_over_the_clean_face's_outermost_heavy_atom_ang": 1.5, "binding_energy_eV": {"r²SCAN": 203.1, "HSE06": 203.14, "PBEsol": 203.14}, "shifts": [{"from": "free TaCl5's Cl bonded to Ta (the mean of 5 such atoms, at 205.97 eV in r²SCAN, which lie from 205.54 to 206.26)", "eV": {"r²SCAN": -2.87, "HSE06": -2.86, "PBEsol": -2.82}, "initial-state_part_in_r²SCAN_eV": -1.86, "final-state_part_in_r²SCAN_eV": -1.01}], "in_r²SCAN": {"bader_charge_without_and_with_the_hole_e": [-0.7, 0.02], "species'_gain_of_bader_electrons_with_the_hole": 0.24, "correction_for_the_hole's_images_already_included_eV": 2.61}}, {"line": "Cl 2p3/2", "atom": "Cl3", "which_is": "Cl in Cl4Ta, bonded to Ta, and to Zr of the surface", "atoms_like_it_with_itself": 1, "bond_lengths_ang": {"Ta": [2.47], "surface Zr": [2.68]}, "hydrogen_bonds": ["accepted from O, 2.58 Å from the H"], "height_over_the_clean_face's_outermost_heavy_atom_ang": 1.0, "binding_energy_eV": {"r²SCAN": 203.68, "HSE06": 203.73, "PBEsol": 203.69}, "shifts": [{"from": "free TaCl5's Cl bonded to Ta (the mean of 5 such atoms, at 205.97 eV in r²SCAN, which lie from 205.54 to 206.26)", "eV": {"r²SCAN": -2.29, "HSE06": -2.27, "PBEsol": -2.27}, "initial-state_part_in_r²SCAN_eV": -1.24, "final-state_part_in_r²SCAN_eV": -1.05}], "in_r²SCAN": {"bader_charge_without_and_with_the_hole_e": [-0.65, 0.03], "species'_gain_of_bader_electrons_with_the_hole": 0.21, "correction_for_the_hole's_images_already_included_eV": 2.58}}, {"line": "Cl 2p3/2", "atom": "Cl4", "which_is": "Cl in Cl4Ta, bonded to Ta", "atoms_like_it_with_itself": 1, "bond_lengths_ang": {"Ta": [2.33]}, "height_over_the_clean_face's_outermost_heavy_atom_ang": 3.4, "binding_energy_eV": {"r²SCAN": 203.12, "HSE06": 203.17, "PBEsol": 203.16}, "shifts": [{"from": "free TaCl5's Cl bonded to Ta (the mean of 5 such atoms, at 205.97 eV in r²SCAN, which lie from 205.54 to 206.26)", "eV": {"r²SCAN": -2.85, "HSE06": -2.83, "PBEsol": -2.81}, "initial-state_part_in_r²SCAN_eV": -1.9, "final-state_part_in_r²SCAN_eV": -0.95}], "in_r²SCAN": {"bader_charge_without_and_with_the_hole_e": [-0.57, 0.1], "species'_gain_of_bader_electrons_with_the_hole": 0.29, "correction_for_the_hole's_images_already_included_eV": 2.84}}, {"line": "Cl 2p3/2", "atom": "Cl5", "which_is": "Cl in Cl4Ta, bonded to Ta", "atoms_like_it_with_itself": 1, "bond_lengths_ang": {"Ta": [2.37]}, "hydrogen_bonds": ["accepted from O, 2.14 Å from the H"], "height_over_the_clean_face's_outermost_heavy_atom_ang": 1.5, "binding_energy_eV": {"r²SCAN": 203.56, "HSE06": 203.59, "PBEsol": 203.57}, "shifts": [{"from": "free TaCl5's Cl bonded to Ta (the mean of 5 such atoms, at 205.97 eV in r²SCAN, which lie from 205.54 to 206.26)", "eV": {"r²SCAN": -2.41, "HSE06": -2.41, "PBEsol": -2.39}, "initial-state_part_in_r²SCAN_eV": -1.38, "final-state_part_in_r²SCAN_eV": -1.03}], "in_r²SCAN": {"bader_charge_without_and_with_the_hole_e": [-0.6, 0.06], "species'_gain_of_bader_electrons_with_the_hole": 0.21, "correction_for_the_hole's_images_already_included_eV": 2.64}}, {"line": "Zr 3d5/2", "atom": "Zr6", "which_is": "surface Zr bonded to 6 O, and to Cl of the species", "atoms_like_it_with_itself": 1, "bond_lengths_ang": {"O": [2.0, 2.03, 2.07, 2.08, 2.26, 2.58], "species Cl": [2.68]}, "height_over_the_clean_face's_outermost_heavy_atom_ang": -1.6, "binding_energy_eV": {"r²SCAN": 185.9, "HSE06": 185.92, "PBEsol": 185.58}, "shifts": [{"from": "the substrate's own line", "eV": {"r²SCAN": -0.2, "HSE06": -0.21, "PBEsol": -0.2}, "initial-state_part_in_r²SCAN_eV": -0.27, "final-state_part_in_r²SCAN_eV": 0.07}], "in_r²SCAN": {"bader_charge_without_and_with_the_hole_e": [2.62, 2.67], "correction_for_the_hole's_images_already_included_eV": 2.31}}, {"line": "Zr 3d5/2", "atom": "Zr7", "which_is": "surface Zr bonded to 6 O, and to Cl of the species", "atoms_like_it_with_itself": 1, "bond_lengths_ang": {"O": [2.03, 2.1, 2.12, 2.19, 2.2, 2.45], "species Cl": [2.75]}, "height_over_the_clean_face's_outermost_heavy_atom_ang": -1.2, "binding_energy_eV": {"r²SCAN": 186.42, "HSE06": 186.47, "PBEsol": 186.05}, "shifts": [{"from": "the substrate's own line", "eV": {"r²SCAN": 0.32, "HSE06": 0.35, "PBEsol": 0.27}, "initial-state_part_in_r²SCAN_eV": 0.29, "final-state_part_in_r²SCAN_eV": 0.03}], "in_r²SCAN": {"bader_charge_without_and_with_the_hole_e": [2.65, 2.68], "correction_for_the_hole's_images_already_included_eV": 2.34}}, {"line": "O 1s", "atom": "O8", "which_is": "surface O bonded to 3 Zr, and to Ta of the species", "atoms_like_it_with_itself": 1, "bond_lengths_ang": {"Zr": [2.17, 2.45, 2.58], "species Ta": [2.0]}, "height_over_the_clean_face's_outermost_heavy_atom_ang": -0.8, "binding_energy_eV": {"r²SCAN": 535.03, "HSE06": 535.05, "PBEsol": 535.15}, "shifts": [{"from": "the substrate's own line", "eV": {"r²SCAN": 0.37, "HSE06": 0.42, "PBEsol": 0.32}, "initial-state_part_in_r²SCAN_eV": 0.49, "final-state_part_in_r²SCAN_eV": -0.12}], "in_r²SCAN": {"bader_charge_without_and_with_the_hole_e": [-1.28, -0.81], "correction_for_the_hole's_images_already_included_eV": 2.47}}, {"line": "O 1s", "atom": "O9", "which_is": "surface O bonded to Zr, and to Ta of the species", "atoms_like_it_with_itself": 1, "bond_lengths_ang": {"Zr": [2.22], "species Ta": [1.8]}, "height_over_the_clean_face's_outermost_heavy_atom_ang": 0.3, "binding_energy_eV": {"r²SCAN": 535.19, "HSE06": 535.2, "PBEsol": 535.28}, "shifts": [{"from": "the substrate's own line", "eV": {"r²SCAN": 0.53, "HSE06": 0.57, "PBEsol": 0.45}, "initial-state_part_in_r²SCAN_eV": 0.61, "final-state_part_in_r²SCAN_eV": -0.08}], "in_r²SCAN": {"bader_charge_without_and_with_the_hole_e": [-1.07, -0.68], "correction_for_the_hole's_images_already_included_eV": 2.57}}, {"line": "O 1s", "atom": "O10", "which_is": "surface O bonded to H and 2 Zr", "atoms_like_it_with_itself": 1, "bond_lengths_ang": {"H": [0.96], "Zr": [2.17, 2.42]}, "hydrogen_bonds": ["donated to Cl, 2.54 Å from the H"], "height_over_the_clean_face's_outermost_heavy_atom_ang": -0.2, "binding_energy_eV": {"r²SCAN": 535.57, "HSE06": 535.56, "PBEsol": 535.62}, "shifts": [{"from": "the substrate's own line", "eV": {"r²SCAN": 0.91, "HSE06": 0.92, "PBEsol": 0.8}, "initial-state_part_in_r²SCAN_eV": 0.04, "final-state_part_in_r²SCAN_eV": 0.87}], "in_r²SCAN": {"bader_charge_without_and_with_the_hole_e": [-1.34, null], "correction_for_the_hole's_images_already_included_eV": 2.39}}], "agreement_of_the_functionals": {"shifts_whose_sign_they_agree_on": 10, "shifts_whose_sign_they_disagree_on": 0, "their_mean_span": "0.06 eV, or 4% of the shifts' mean size"}, "clean_face's_top_atoms'_binding_energies_in_r²SCAN_eV": ["O bonded to H and 2 Zr, 0.0 Å deep: 535.68", "O bonded to H and 2 Zr, 0.3 Å deep: 536.22", "Zr bonded to 7 O, 1.2 Å deep: 186.55", "O bonded to 3 Zr, 1.2 Å deep: 534.07", "Zr bonded to 6 O, 1.7 Å deep: 185.88", "O bonded to 4 Zr, 2.6 Å deep: 534.58", "Zr bonded to 7 O, 2.0 Å deep: 186.24", "O bonded to 3 Zr, 1.8 Å deep: 534.34", "O bonded to 3 Zr, 2.8 Å deep: 534.17"], "structure": {"about": "In Å, with z along the outward normal. The atoms with lines are numbered, and the rest of the species and the slab's nearest atoms follow.", "cell_ang": [[11.97, 0.0, 0.0], [-4.981, 11.115, 0.0], [0.0, 0.0, 24.0]], "atoms": ["Ta1 0.00 0.00 0.00", "Cl2 -2.07 -1.58 0.39", "Cl3 -1.67 1.82 -0.08", "Cl4 0.11 0.56 2.26", "Cl5 1.42 -1.86 0.38", "Zr6 -1.98 1.51 -2.72", "Zr7 -2.21 -2.15 -2.30", "O8 -0.51 -0.44 -1.88", "O9 1.31 0.96 -0.77", "O10 -4.91 -1.95 -1.34", "H -4.42 -1.95 -0.52", "O -2.39 3.45 -2.54", "O -2.00 1.01 -4.69", "O -1.10 -2.66 -3.92", "O -3.04 -0.20 -2.23", "O 0.03 1.98 -2.98", "O -3.19 -4.00 -2.10", "H -0.09 -2.96 -0.67", "Zr 1.30 0.22 -2.87", "Zr -5.20 -3.47 -2.86", "O -0.50 -3.25 -1.49", "O -3.87 -2.03 -3.75", "O -4.11 1.85 -3.39", "Zr -4.96 -0.20 -3.02", "O -6.41 -1.65 -3.30", "H -6.28 0.07 -0.72", "H -0.12 3.77 -0.74", "O 3.27 -0.21 -2.23", "O -6.14 0.70 -1.43", "O 1.57 -1.78 -3.46", "O -7.09 -3.99 -2.34", "O 2.45 1.80 -3.68", "O -9.55 -3.79 -2.08", "Zr -3.78 1.94 -5.52"]}, "run_times": ["the ground state of a slab in VASP, in PBEsol and then r²SCAN and then HSE06, with its answer to a field (130 atoms): 3,197 s on 16 vCPUs (AMD EPYC).", "a core hole of a slab in VASP, in PBEsol and then r²SCAN and then HSE06, 10 runs (130 atoms): 1,643 to 3,667 s each on 16 vCPUs (AMD EPYC, Intel Xeon)."]}